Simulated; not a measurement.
{"formula": "Ca4Pd2PtAg", "space_group": "R-3m", "property": "optical response and colour of a metal", "method": {"name": "r²SCAN", "program": "dft", "known_error": "In our tests on 21 metals, its reflectance near 633 nm missed the measured one by 4 percentage points in the median, but by 19 to 28 in copper, TiN and AuAl₂, and in an earlier test by 38 in VN."}, "notes": ["The spectrum is that of independent particles, without local fields or spin–orbit coupling. The free electrons' damping isn't calculated, but taken as 0.1 eV. The transitions between bands are smeared by 0.1 eV, and their lifetimes, which would smooth peaks and dips, are left out.", "A reflectance is a flat surface's at normal incidence, and the colour is that of its mirror reflection in daylight. They and ε are means over polarisations. The film is free-standing and has that mean ε, and the sunlight is AM1.5G. The sphere is far smaller than the wavelength, and a value for a range is a mean over photon energy.", "The lowest plasmon is taken as the first energy at which ε₁ rises through zero with an ε₂ under 2, or under 5 if that zero is sharp. The strongest peak of energy loss can lie far higher. Over 8 eV ε₁ often grazes zero, so the plasmon can be many eV wide, and another zero could have counted. Its energy hasn't been tested against measurement."], "structure": {"cell": {"a": 5.001, "c": 24.52}, "sites": [["Ca", "6c", 0, 0, 0.1206], ["Ca", "6c", 0, 0, 0.3707], ["Pd", "6c", 0, 0, 0.2464], ["Pt", "3a", 0, 0, 0], ["Ag", "3b", 0, 0, 0.5]], "relaxed_in": "r²SCAN", "starting_structure": "a calculated one from the Alexandria database"}, "values": {"unscreened_plasma_energy_of_free_electrons_eV": 4.62, "polarisation_of_plasmon_and_onset": "none, as they are those of the mean ε", "lowest_plasmon_eV": 9.99, "interband_onset_eV": null, "reflectance_percent": {"450 nm": 53, "550 nm": 65, "633 nm": 74, "650 nm": 74}, "permittivity_at_633_nm": {"ε1": -12, "ε2": 9.5}, "interband_ε2": {"0.5 eV": 26, "0.75 eV": 29, "1 eV": 40, "1.25 eV": 37, "1.5 eV": 26, "2 eV": 8.6, "3 eV": 5.0, "5 eV": 3.7}, "plasmonic_quality_−ε1/ε2_at_633_nm": 1.3, "colour_CIELAB": {"L*": 85, "a*": 2, "b*": 11, "C*": 11}, "sunlight_absorbed_by_an_opaque_piece_percent": 33, "daylight_through_a_10_nm_film_percent": 43, "width_of_hyperbolic_range_eV": 0.0, "absorption_of_a_small_sphere_in_water_um2_per_um3": {"400 to 700 nm": 35, "700 to 1350 nm": 4.0}, "mean_interband_ε2_from_800_to_2500_nm": 33}, "ground_state": {"method": "r²SCAN", "program": "dft", "energy_above_hull_meV_per_atom": 30, "magnetic_order": "none"}, "notes_on_the_results": {"notes": ["The mean ε₁ first rises through zero at 4.25 eV, but with an ε₂ of 3.1 that is too damped to count as a plasmon. With such a loss a zero counts only if its width is under a fifth of its energy, and this one's width is 2.47 eV. The lowest zero that is sharp, or has little loss, is the plasmon at 9.99 eV.", "Up to 8 eV, the mean ε₂ of the transitions between bands has local peaks of 39 at 1.1 eV and 5.6 at 6.0 eV. It is already over 1 at 0.3 eV, the lowest energy that is looked at, so no onset is given. A clear window, in which it stays under 1 just above the plasmon, is looked for only where the plasmon lies under 5 eV.", "Between 0.5 and 5 eV, a small sphere of it in water absorbs with its most prominent peak at 3.76 eV, where its cross-section for each volume is 79 μm² per μm³ and ε is −1.3 + 3.6i. The sphere's plasmon needs ε₁ near −3.5 and a small ε₂.", "From 6.03 eV to 6.34 eV, ε₁ is negative for one polarisation and positive for another. But to count as hyperbolic it has to be larger in size than ε₂ in both, and no such range is 0.05 eV wide. Within that stretch it comes nearest at 6.20 eV, where ε is 0.30 + 5.2i across c and −0.30 + 5.1i along c."]}, "run_times": {"this_property": ["r²SCAN single point with independent-particle optics (8 atoms, 392 k-points, 145 bands, k·p interpolation between the k-points): 1.7 min on 4 vCPUs (AMD EPYC)."]}}